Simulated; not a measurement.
{"formula": "ZrAl2", "space_group": "P6_3/mmc", "property": "relaxed structure and ground state", "method": {"name": "MS2", "program": "VASP 6.6.1", "in_general": "The crystal is relaxed with density functional theory in VASP, a plane-wave PAW code, using MS2, a meta-GGA functional, with spin. DFT starts from a learned potential's guess (PET-MAD or PET-OMat) where that lies near the starting structure, and from the starting structure too where the guess goes far. A few collinear magnetic orders are tried wherever a moment survives, and the relaxation keeps the starting symmetry unless such an order lowers it. All this is at 0 K, for perfectly ordered crystals, without zero-point energy, spin–orbit coupling, a Hubbard U or long-range dispersion forces. VASP gives the energies, forces and stresses, and our own optimiser moves the atoms and the cell, with the stress corrected for the finite cutoff. In our tests, runs on one structure settled in states up to 0.17 eV per atom apart, and volumes were up to 8% too small."}, "structure": {"cell": {"a": 5.269, "c": 8.729}, "sites": [["Zr", "4f", "1/3", "2/3", 0.0652], ["Al", "2a", 0, 0, 0], ["Al", "6h", 0.829, 0.658, 0.25]], "relaxed_in": "MS2", "starting_structure": "a calculated one from the Materials Project", "before_relaxation": {"space_group": "P6_3/mmc", "cell": {"a": 5.276, "c": 8.739}, "sites": [["Zr", "4f", "1/3", "2/3", 0.0651], ["Al", "2a", 0, 0, 0], ["Al", "6h", 0.8293, 0.6586, 0.25]]}}, "values": {"volume_Å3_per_atom": 17.49, "density_g_per_cm3": 4.59, "formation_energy_eV_per_atom": -0.575, "band_gap_eV": 0.0, "magnetic_order": "none"}, "notes_on_the_results": {"notes": ["Relaxed ZrAl₂: space group P6_3/mmc, 12 atoms in the primitive cell, 17.49 Å³ per atom, 4.59 g/cm³", "Neighbours: Zr has 12 Al (9 at 3.09 and 3 at 3.13 Å) and 4 Zr (1 at 3.23 and 3 at 3.25 Å). Al1 has 6 Al at 2.68 Å and 6 Zr at 3.09 Å [icosahedron]. Al2 has 6 Al (2 at 2.57, 2 at 2.68 and 2 at 2.70 Å) and 6 Zr (4 at 3.09 and 2 at 3.13 Å) [icosahedron].", "Formation energy: −0.575 eV per atom, from hcp Zr (space group P6_3/mmc) and fcc Al (space group Fm-3m).", "Magnetism: no moments. No lower state came from starting with parallel spins.", "Band gap (MS2): none, so it is a metal. The density of states at the Fermi level, averaged over about 0.1 eV, is 0.31 per eV per atom."]}, "run_times": {"this_calculation": ["VASP, MS2 single point, 4 runs (12 atoms): from 2.2 min (48 k-points, spin-polarised, light settings) to 3.7 min (144 k-points, spin-polarised, light settings) on 4 vCPUs, summing to 12 min.", "The learned potential PET-OMat, finite-difference Hessian to precondition DFT's relaxation, 2 runs (12 atoms): 8 to 10 s each on 4 vCPUs (AMD EPYC).", "VASP, MS2 relaxation, 2 runs (12 atoms): 3.2 min (144 k-points, 4 steps) and 3.8 min (320 k-points, 3 steps) on 16 vCPUs (Intel Xeon).", "VASP, MS2 single point with band energies (12 atoms, 320 k-points, bands at 64 k-points): 3.8 min on 16 vCPUs (Intel Xeon).", "Together these used 3.7 vCPU-hours."]}}